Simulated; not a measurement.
{"formula": "Y6Co2Au", "space_group": "Immm", "property": "electric field gradients and quadrupole couplings", "method": {"name": "r²SCAN", "program": "dft", "known_error": "These runs use the DFT code's usual PAW data, as the ground state did."}, "notes": ["The gradients are for atoms at rest. Vzz is the tensor's principal value of largest size. A coupling is the size of eQVzz/h, for the isotope's tabulated quadrupole moment Q (Stone, IAEA, INDC(NDS)-0833, 2021). A site's number counts its element's sites in the structure's order.", "Spin–orbit coupling is left out, which can move the gradients at and beside Au. In our tests it moved some heavy elements' by next to nothing, and Bi's in Bi₂Se₃ by over half.", "The gradients are those of the magnetic state, whose order, uneven filling of the orbitals or slight distortion can give a site a gradient or an asymmetry that the structure's symmetry forbids. Where it makes a site's atoms differ, the largest is given. An NQR line leaves out the hyperfine field of that order, which would split it.", "The remaining notes are on the crystal's structure and ground state.", "r²SCAN puts the magnetic metals Cr, Fe and Co too low in energy beside many of their compounds, so one that has been made can seem unstable, most of all where that element is among its competing phases.", "r²SCAN can give a metal moments that are too large, or that the real one lacks, and can choose the wrong order."], "values": {"sites": {"Y1": {"Vzz_1e21_V_per_m2": 5.92, "asymmetry": 0.5}, "Y2": {"Vzz_1e21_V_per_m2": 2.32, "asymmetry": 0.18}, "Y3": {"Vzz_1e21_V_per_m2": -6.53, "asymmetry": 0.24}, "Co1": {"Vzz_1e21_V_per_m2": -2.48, "asymmetry": 0.33, "isotope": "59Co", "quadrupole_coupling_size_MHz": 25.2, "highest_NQR_line_MHz": 5.33}, "Co2": {"Vzz_1e21_V_per_m2": 5.4, "asymmetry": 0.75, "isotope": "59Co", "quadrupole_coupling_size_MHz": 54.8, "highest_NQR_line_MHz": 11.0}, "Au1": {"Vzz_1e21_V_per_m2": -7.89, "asymmetry": 0.38, "Vzz_axis": "along a", "isotope": "197Au", "quadrupole_coupling_size_MHz": 104, "highest_NQR_line_MHz": 53.4}, "Au2": {"Vzz_1e21_V_per_m2": -9.32, "asymmetry": 0.16, "Vzz_axis": "along a", "isotope": "197Au", "quadrupole_coupling_size_MHz": 123, "highest_NQR_line_MHz": 61.9}}}, "structure": {"cell": {"a": 9.332, "b": 9.605, "c": 9.871}, "sites": [["Y", "8l", 0, 0.309, 0.2441], ["Y", "8m", 0.1858, 0, 0.1699], ["Y", "8n", 0.2777, 0.3216, 0], ["Co", "4g", 0, 0.1642, 0], ["Co", "4i", 0, 0, 0.3902], ["Au", "2b", 0, 0.5, 0.5], ["Au", "2d", 0.5, 0, 0.5]], "relaxed_in": "r²SCAN", "starting_structure": "a guess, made by putting other elements into a known structure and scaling its cell"}, "ground_state": {"method": "r²SCAN", "program": "dft", "energy_above_hull_meV_per_atom": 42, "magnetic_order": "antiferromagnetic"}, "notes_on_the_results": {"notes": ["By Löwdin's projections in the DFT code, Au1's d orbitals hold 9.57 electrons, and dxy + dx²−y² − (dxz + dyz)/2 − dz² is −0.02, with z along the axis of Vzz; Au2's d orbitals hold 9.54 electrons, and dxy + dx²−y² − (dxz + dyz)/2 − dz² is −0.01, with z along the axis of Vzz. These counts move charge from anions to cations, so they compare only between sites with like neighbours, and to about 0.03 electron. A positive imbalance makes Vzz more positive, but uneven p orbitals, which aren't counted, often outweigh it.", "The gradient at Au1 and Au2 is less sure than the known error says. Those of linear gold(I) were 11 to 38% too small, and those of square-planar gold(III) up to 1.9 mm/s off, most of all where the measured one is near zero.", "At Y1, Y2, Y3, Co1 and Co2, a coarser mesh of k-points may change the gradient by up to a quarter, or by 0.04 × 10²¹ V/m² where it is small."]}, "run_times": {"this_property": ["r²SCAN single point with electric field gradients (36 atoms, 128 k-points, spin-polarised): 2.8 min on 16 vCPUs (Intel Xeon).", "r²SCAN single point with electric field gradients on a coarser k-mesh as a check (36 atoms, 54 k-points, spin-polarised): 2.8 min on 16 vCPUs (Intel Xeon).", "r²SCAN single point (36 atoms, 108 k-points, spin-polarised): 6.1 min on 16 vCPUs (Intel Xeon).", "Together these used 3.1 vCPU-hours."]}}